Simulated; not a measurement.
{"formula": "SmOF", "space_group": "Pnma", "property": "dielectric response", "method": {"name": "r²SCAN perturbation theory, at 0 K", "program": "our DFT code", "known_error": "In our tests against measurements, in r²SCAN, electronic permittivities of main-group and closed-shell compounds were typically 4% too high (65 crystals), and static ones under 20 were 4% off (85, mostly measured at room temperature); in oxides with 4f in the core, three electronic ones were within 7% and four static ones under 30 were 1 to 22% off."}, "notes": ["The indices and the reflectance, at normal incidence, hold well below the gap and above the vibrations, and the polarisability is by Clausius and Mossotti's relation. A single permittivity is a mean over directions, and the single index and the reflectance follow from the mean electronic permittivity. The principal indices are listed lowest first, and the birefringence is their spread.", "Tensors have x along a and y in the plane of a and b, and a Born tensor is that of the atom at its site's listed position, with a row for each direction of the field.", "The listed frequencies are harmonic, at Γ and transverse, with each degenerate set given once. Stability away from Γ wasn't calculated.", "The remaining notes are on the crystal's structure and ground state.", "Sm is calculated as trivalent, with its 4f electrons held in the core, so their moment and levels are left out. Its PAW file is pslibrary's, regenerated with an added f projector that was set by agreement with VASP.", "Sm's empty 4f level may really lie below the conduction band, and narrow the gap.", "The gap in r²SCAN is usually too narrow, unless a real 4f level lies inside it."], "structure": {"cell": {"a": 6.166, "b": 3.758, "c": 6.846}, "sites": [["Sm", "4c", 0.2232, 0.25, 0.0999], ["O", "4c", 0.35, 0.25, 0.419], ["F", "4c", 0.4783, 0.25, 0.8376]], "relaxed_in": "r²SCAN", "starting_structure": "a calculated one from the Open Quantum Materials Database"}, "values": {"static_permittivity": 15.7, "electronic_permittivity": 3.56, "ionic_permittivity": 12.1, "refractive_index": 1.89, "principal_refractive_indices": [1.884, 1.889, 1.891], "birefringence": 0.007, "reflectance_below_the_gap": 0.095, "electronic_polarisability_Å3_per_formula_unit": 4.36, "static_permittivity_tensor": [[16.0, 0, 0], [0, 17.8, 0], [0, 0, 13.3]], "electronic_permittivity_tensor": [[3.55, 0, 0], [0, 3.58, 0], [0, 0, 3.57]], "born_charges_e": [{"site": "Sm", "mean": 3.8, "tensor": [[3.77, 0, 0.35], [0, 3.81, 0], [0.33, 0, 3.82]]}, {"site": "O", "mean": -2.37, "tensor": [[-2.26, 0, -0.23], [0, -2.4, 0], [-0.1, 0, -2.44]]}, {"site": "F", "mean": -1.43, "tensor": [[-1.51, 0, 0.15], [0, -1.4, 0], [0.05, 0, -1.38]]}], "infrared_active_frequencies_cm-1": [117, 137, 160, 161, 216, 272, 289, 394, 446, 448, 492, 549], "permittivity_that_each_adds": [0.53, 1.73, 4.11, 1.25, 1.33, 0.51, 0.88, 0.56, 0.64, 0.54, 0.06, 0.01], "other_optical_frequencies_cm-1": [80, 101, 101, 107, 158, 180, 185, 193, 210, 214, 226, 231, 292, 336, 401, 421, 430, 458, 462, 480, 540], "highest_polar_longitudinal_frequency_cm-1": 600}, "measured": ["Measured on SmOF (phase not stated): refractive index 1.82 (at 589 nm)."], "ground_state": {"method": "r²SCAN", "program": "our DFT code", "energy_above_hull_meV_per_atom": 35, "magnetic_order_without_4f_moments": "none"}, "notes_on_the_results": {"notes": ["Of the 12.1 that the ions add to the mean permittivity, 4.11 comes from the vibration at 160 cm⁻¹ (kinetic energy 83% F and 14% Sm), 1.73 from that at 137 cm⁻¹ (68% F and 30% Sm) and 1.33 from that at 216 cm⁻¹ (64% Sm and 33% F). The lowest vibration that adds 0.1 or more is at 117 cm⁻¹ (65% Sm and 26% F), and adds 0.53. The polar vibrations' mean frequency, weighted by what each adds and taken over inverse squares, is 175 cm⁻¹.", "The lowest optical vibration's kinetic energy is 93% Sm, and the highest one's 87% O and 10% F.", "The structure's symmetry forbids piezoelectricity.", "The remaining notes are on the crystal's structure and ground state.", "The crystal lies 35 meV per atom above another structure of this formula, one from the Materials Project in space group R-3m."]}, "run_times": {"this_property": ["Our DFT code, r²SCAN DFPT Γ-point phonons, permittivity and Born charges with their ground state (12 atoms, 60 k-points): 2.5 min on 16 vCPUs (Intel Xeon)."]}}